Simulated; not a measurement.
{"formula": "Ba2GaRuO6", "space_group": "Fm-3m", "property": "magnetic ground state among collinear orders", "method": {"name": "r²SCAN", "program": "dft", "known_error": "On insulators without a U in our tests, it told rightly whether a magnet has a net moment or is an antiferromagnet in 124 of 135, missed measured ordered moments by 0.4 μB on average, and gave an order to 9 of 22 that really have none. Its competing phases and elements may have used any of our builds. Put on one zero, their energies agreed within 0.13 meV per atom in nine of ten, but about one magnetic run in fifty ended in another state."}, "notes": ["The moments are spins alone, and a site's is that within a sphere whose radius is about 0.4 of its atom's shortest bond. That holds only a third to three quarters of a 4d or 5d ion's spin."], "caution": "Some of these results are doubtful; see the notes after them.", "values": {"magnetic_order": "antiferromagnetic", "kind_of_order_is_decided_in_this_method": true, "net_moment_μB_per_formula_unit": 0.0, "site_moments_μB": {"Ru": [1.52, -1.52], "O": [0.14, -0.14]}, "list_of_orders": [{"order": "the ground state's order (spins opposed in 2/3 of the Ru–Ru pairs at 5.65 Å)", "energy_meV_per_magnetic_atom": -42}, {"order": "spins opposed in half of the Ru–Ru pairs at 5.65 Å", "energy_meV_per_magnetic_atom": -32}, {"order": "parallel spins", "energy_meV_per_magnetic_atom": 0}, {"order": "no moments", "energy_meV_per_magnetic_atom": 859}]}, "structure": {"cell": {"a": 7.984}, "sites": [["Ba", "8c", 0.25, 0.25, 0.25], ["Ga", "4a", 0, 0, 0], ["Ru", "4b", 0.5, 0.5, 0.5], ["O", "24e", 0.2524, 0, 0]], "relaxed_in": "r²SCAN", "starting_structure": "a calculated one from the Alexandria database"}, "ground_state": {"method": "r²SCAN", "program": "dft", "energy_above_hull_meV_per_atom": 8}, "notes_on_the_results": {"notes": ["By their coarse meshes of k-points, the list's energies can be several meV off.", "Spins are opposed in 2/3 of the Ru–Ru pairs at 5.65 Å and in none at 7.98 Å. The spins form alternating (100) layers, 4.0 Å apart.", "This is the lowest state found from four collinear starts. The list's distances and energies, per Ru, are from rougher runs with fewer k-points, on the structure relaxed from parallel spins. With the full k-points, and relaxed only where that promised a gain, this state lies 42 meV per Ru below parallel spins. Relaxing this order promised next to no gain, so its structure is the one to which the parallel start relaxed. In the list, the state at +859 is a metal.", "Without a U, the gap in r²SCAN of a compound with moments on an open d shell can be several times too narrow.", "The ground state leaves out spin–orbit coupling, which is strong on Ru, and can change or remove the moments, and with them the order and any gap."]}}